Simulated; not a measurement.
{"formula": "Sc2C", "space_group": "Cmcm", "property": "plasma frequency and Fermi velocity", "method": {"name": "r²SCAN", "program": "The DFT code and BoltzTraP2 26.3.1", "known_error": "In our tests on 28 metals, its plasma frequencies missed the measured ones by 13% in the median and were mostly too high, most of all in the magnets Fe and FeSn, at 1.7 and 2.6 times the measured."}, "notes": ["BoltzTraP2 interpolated the bands from 316 irreducible k-points. The sums over the Fermi surface are at 300 K, without spin–orbit coupling. The plasma frequency is Drude's, unscreened. All electrons are taken to have one mean free path λ, which isn't calculated. Correlations that make electrons heavier are left out.", "These are the figures of the magnetic order that is given, and can change much with that order."], "caution": "The crystal's structure or ground state is in some doubt; see the notes after the results.", "values": {"plasma_frequency_eV": 1.93, "rms_fermi_velocity_1e5_m_per_s": 2.24, "resistivity_times_mean_free_path_1e-16_ohm_m2": 31.5, "lowest_plasma_frequency_eV": 1.33, "highest_plasma_frequency_eV": 2.26, "resistivity_times_mean_free_path_along_best_axis_1e-16_ohm_m2": 23.2, "resistivity_times_mean_free_path_along_worst_axis_1e-16_ohm_m2": 62.4, "spin_polarisation_of_current_percent": -19}, "structure": {"cell": {"a": 3.301, "b": 14.124, "c": 4.682}, "sites": [["Sc", "4c", 0, 0.0822, 0.25], ["Sc", "4c", 0, 0.2998, 0.25], ["C", "4c", 0, 0.6861, 0.25]], "relaxed_in": "r²SCAN", "starting_structure": "a calculated one from the Alexandria database"}, "ground_state": {"method": "r²SCAN", "program": "dft", "energy_above_hull_meV_per_atom": 90, "magnetic_order": "ferromagnetic", "kind_of_order_is_decided_in_this_method": false}, "notes_on_the_results": {"notes": ["The plasma frequency is 2.26 eV along a, 2.07 along c and 1.33 along b, with a root mean square of 1.93.", "The resistivity times λ is 23.2 × 10⁻¹⁶ Ω m² along a, 27.8 along c and 62.4 along b, with a harmonic mean of 31.5.", "The mean plasma frequency is 1.23 eV for the majority spin and 1.49 eV for the minority spin, which add in squares. In these sums the two spins have 0.22 and 0.30 states per eV and atom, with root-mean-square velocities of 2.20 and 2.27 × 10⁵ m/s. With one relaxation time, the current's spin polarisation is 19%, in favour of the minority spin.", "The remaining notes are on the crystal's structure and ground state.", "The crystal lies 90 meV per atom above another structure of this formula, one built by analogy with a form of Lu₂C, in space group R-3m.", "The magnetic order is undecided, since a rougher run with opposed spins, which are slight within the atomic spheres, ended near or below parallel spins and wasn't followed up. DFT often gives a metal weak moments that the real one lacks, so this one's may not be real."]}, "run_times": {"this_property": ["r²SCAN single point with band energies, 3 runs (6 atoms, 900 k-points, spin-polarised): from 12 s (bands at 316 k-points) to 25 s (bands at 320 k-points) on 16 vCPUs, summing to 50 s.", "BoltzTraP2, band interpolation and Boltzmann transport, 2 runs (6 atoms, 10 bands): 3 s (144 irreducible k-points) and 4 s (316 irreducible k-points) on 4 vCPUs (Intel Xeon).", "Together these used 14 vCPU-minutes."]}}